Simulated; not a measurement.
{"formula": "CdSnSbP", "space_group": "Cc", "property": "point defect", "of": {"defect": "Cd vacancy"}, "method": {"name": "HSE06 supercell at one k-point, with the atoms held where r²SCAN+rVV10 left them after a search in PBEsol, and corrected for its size", "program": "VASP 6.6.1, with our DFT code for the band gap and the permittivities, our DFT code for the step to the valence-band top, and pydefect 0.10.1 for the correction", "known_error": "This sort of defect wasn't checked systematically, but donors' levels deeper than 0.1 eV were 0.3 eV from measured ones on average, and anion vacancies' 0.5 eV. Any check of this hybrid's levels against measurement, here or in the notes, used r²SCAN's step from the supercell's highest filled level to the valence-band top. None was repeated with the hybrid's own step, which is used here. That step is calculated in our DFT code, and is taken to be the same in VASP."}, "notes": ["At a charge of 0 or above, the vacancy's holes can bond the anions around it in many ways. So further starting structures brought those anions together, or moved one towards the empty site. The most promising new structures, if any, were also relaxed in r²SCAN+rVV10, and count where it finds them clearly lower. A still lower one isn't ruled out."], "caution": "Some of these results are doubtful; see the notes after them.", "values": {"host_band_gap_eV": 0.59, "stable_charges": [0, -2], "further_charges_may_be_stable": true, "transition_levels": [{"charges": "0/-2", "above_valence_band_eV": 0.28, "below_conduction_band_eV": 0.31}]}, "structure": {"cell": {"a": 8.801, "b": 8.81, "c": 7.432, "beta": 125.24}, "sites": [["Cd", "4a", 0, 0.1485, 0], ["Sn", "4a", 0.0355, 0.3877, 0.5012], ["Sb", "4a", 0.1457, 0.121, 0.7504], ["P", "4a", 0.1446, 0.3806, 0.251]], "relaxed_in": "r²SCAN+rVV10", "starting_structure": "a calculated one from the Open Quantum Materials Database"}, "ground_state": {"method": "r²SCAN+rVV10", "program": "our DFT code", "energy_above_hull_meV_per_atom": 20, "magnetic_order": "none"}, "notes_on_the_results": {"notes": ["Charges from +2 to −2 were calculated, in a supercell of 48 atoms whose images lie 11.5 Å apart. There, at one mean-value k-point, away from Γ, VASP relaxed 29 defect structures with PBEsol, and then, with r²SCAN+rVV10, the best at each charge that the defect held. A relaxation stops, often at its first step in the second functional, once it is predicted to gain under 4 meV more in the first or 8 meV in the second, and that gain is counted. One that runs out of steps may have up to 50 meV left. The size correction (after Kumagai and Oba) uses a static permittivity of 13.7 to 14.7 by axis, from our DFT code's perturbation theory with r²SCAN. That functional gives this crystal a direct gap of only 0.31 eV, so the permittivity is a rough one, from a coarse k-mesh that avoids the points of high symmetry.", "VASP then ran HSE06 on five of the defect's structures and on the perfect cell, with the atoms held. Those are the states that were stable in r²SCAN or might become so, and the hybrid hasn't tested any other charge. The valence-band top is the perfect cell's highest level, moved by HSE06's own step from its k-point to the true top, and the gap of 0.6 eV is HSE06's by our DFT code. These values leave out spin–orbit coupling, which narrows the ground state's gap by 0.07 eV. The step from the perfect cell's highest filled level to the valence-band top is 0.38 eV, by two HSE06 runs in our DFT code on r²SCAN+rVV10's structures: the perfect supercell at its one k-point, and the crystal's own cell on a k-mesh. Having only one k-point shifts that level, usually downwards through the exact exchange, and counting the step from it cancels that error.", "A carrier is widely spread in the hybrid. In so small a cell its exchange with itself and the size correction then make its level too deep, so that isn't settled.", "A charge of +1 isn't counted, since its last carriers are probably the band's own, which only so small a cell holds near the defect.", "A hybrid can put a charge's structures and spins in another order than r²SCAN+rVV10 does, and tends to favour bonds between anions. So any other one that r²SCAN+rVV10 had relaxed was to be repeated too, if by r²SCAN+rVV10's differences of energy it would come within 0.2 eV of being stable in HSE06, or within 0.8 eV where it has more such bonds than r²SCAN+rVV10's choice. None came so near.", "As the Fermi level rises through the gap, the defect's charge seems to go from +1 to 0, then −2. (0/−2) lies 0.28 eV above the valence-band top and 0.31 eV below the conduction-band bottom. It takes more than one electron at once, but there the charge −1 lies 0.03 eV higher, so near that a negative U isn't shown.", "Counting from the valence-band top, the study from r²SCAN+rVV10's energies, in the same gap, has (0/−2) at 0.23 eV.", "At a charge of −2, its 2 nearest P (at first 2.56 Å away) move about 0.25 Å inwards, and its 2 nearest Sb (at first 2.82 Å away) move by 0.4 to 0.6 Å inwards. At a charge of 0, one Sb atom nearby moves 2.4 Å, into the empty site, and then has 2 P at 2.63 Å and 1 Sb at 2.89 Å. At a charge of +1, with one unpaired electron and 52% of the atoms' spin on two Sn and one Sb, one Sb atom nearby moves 2.4 Å, into the empty site, and then has 2 P at 2.62 Å and 1 Sb at 2.91 Å.", "At a charge of +1 a carrier has a wide orbital, which in so small a cell gains up to 0.09 eV too much by exchange with itself, so it may be bound that much less.", "At a charge of 0 and +1 it has in effect become Sb on Cd's site beside a vacancy of Sb. No barrier to that change was calculated, so a plain vacancy may persist, with other levels. Only the nearest neighbours are listed, so longer bonds may be left out.", "Separate calculations, on this crystal or similar ones, suggest that, at a charge of +2, the vacancy may have a lower structure than this search found, in which an atom of another element has left its own site for the empty one. So the values that this is estimated to change most aren't given, and others may be off by some tenths of an eV. The other values and notes are for the structures that were found, which may persist behind a barrier that wasn't calculated.", "The remaining notes are on the crystal's structure and ground state.", "In r²SCAN+rVV10, a gap as narrow as this crystal's is often half the real one, or less."]}, "run_times": {"this_property": ["Our DFT code, r²SCAN single point, 2 runs (8 atoms): 9 s (36 k-points) and 16 s (180 k-points) on 4 vCPUs (Intel Xeon 6975P-C).", "Our DFT code, r²SCAN single point with band energies, 5 runs (8 atoms): from 8 s (100 k-points, bands at 1 k-point) to 52 s (100 k-points, bands at 177 k-points) on 4 vCPUs, summing to 1.8 min.", "Our DFT code, HSE06 single point with band energies (8 atoms, 75 k-points, bands at 4 k-points): 2.3 min on 16 vCPUs (AMD EPYC).", "Our DFT code, r²SCAN DFPT permittivity and Born charges with their ground state (8 atoms, 32 k-points): 2.9 min on 4 vCPUs (AMD EPYC 9R45).", "Our DFT code, r²SCAN DFPT Γ-point phonons with their ground state (8 atoms, 32 k-points): 21 min on 4 vCPUs (AMD EPYC 9R45).", "pydefect, finite-size charge corrections, 25 runs: 2 to 3 s each on 4 vCPUs, summing to 60 s.", "Our DFT code, HSE06 single point of the perfect supercell for the step to the valence-band top (48 atoms, 1 k-point): 10 s on 16 vCPUs (Intel Xeon).", "Our DFT code, HSE06 single point with band edges for the step to the valence-band top (8 atoms, 100 k-points): 10 s on 16 vCPUs (Intel Xeon).", "Its runs, timed or not, include those on the perfect crystal, and the semilocal search for the defect's structures."]}}